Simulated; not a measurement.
{"film": "Rh", "face": "Rh(111)", "precursor": "RhCl3", "co_reactants": ["CH3CH(CH3)OH"], "about": "A calculated cycle of thermal atomic layer deposition (ALD), in growth on one face of the film itself, so it says nothing of nucleation on another material. Its values are calculated, and use a measurement only where they say so. The precursor and the process may never have been tried, and volatility wasn't calculated. * marks an adsorbed species, (g) a gas and (s) a solid. Formulas show which atoms are joined, and no multiple bonds.", "caveat": "In rev-vdW-DF2's tests of this slab with Cl, CO and an adatom, a finer k-mesh than the energies' moved an energy of adsorption by up to 0.01 eV (0.6%), a wider cell (where the site was the same) by 0.04 eV (2.1%), and more held layers by 0.06 eV (3.0%), where the percentages are of those energies' mean size. The clean slab has no moment in rev-vdW-DF2, but r²SCAN+rVV10 has a magnetic state that is 3 meV an atom lower, which isn't used.", "series": ["Thermal ALD on Rh(111) with CH3CH(CH3)OH, in which the metal's precursor changes", "Thermal ALD on Rh(111) from RhCl3, in which the co-reactant changes", "Thermal ALD from RhCl3 and CH3CH(CH3)OH, in which the film or its face changes"], "conditions": "RhCl3 at 10 Pa for 2 s, then CH3CH(CH3)OH at 100 Pa for 10 s, each followed by 5 s in vacuum. Single RhCl3 units are in equilibrium with larger molecules, which are taken to land as such units with no barrier.", "method": {"slab": "The slab was cut from the crystal at rev-vdW-DF2's lattice (a = 3.811 Å), and is 6.6 Å thick, with its lowest 50% of atoms held.", "dft": "Plane-wave PAW DFT in our DFT code. Each adsorbed fragment and each step was calculated alone on a slab about 11 to 14 Å wide. Learned potentials proposed poses and paths, and rev-vdW-DF2 gave the structures and the adsorbates' harmonic vibrations. r²SCAN+rVV10, optB88-vdW and RPBE are single points on those. optB88-vdW is close kin to rev-vdW-DF2, so their agreement shows little. RPBE has no dispersion, and can leave a molecule unbound on those structures, which acts as a false barrier to its landing, so its kinetics means little for bulky precursors.", "network": "The steps were listed by rule: the loss of each ligand, the scissions of small fragments, chosen transfers of H and of ligands, and the ways to volatile products. A step outside that list may be faster. A metal complex or silane that any of our cycles doses is taken only in the pose in which it lands, even where a step makes it on the face. Some have a form that is lower by 0.2 to about 2 eV, so such a step can be far too slow. A larger ligand breaks down only by the one or two routes that a rough search with the learned potential PET-MAD found easiest, and takes H in one order. That choice matters: for one Ru precursor, adding other cycles' carbon fragments cut the growth 7 to 600 times, and the precursor's own deposition thousands of times.", "rates": "Harmonic transition-state theory, on the adsorbates' own modes less a saddle's lowest, with those under 50 cm⁻¹ raised to that, and ideal gases with their full entropy. There's no tunnelling, and equivalent paths count once. Diffusion and a molecule's landing in its adsorbed state are assumed to have no barrier. An atom joins or leaves a solid, with no barrier, as a bare adatom. On a flat face a lone one usually lies well above the solid, so the last ligand may leave more easily at a real step or island. A metal atom can also do so with one of the face's O, as at a kink, and in a further run with one halogen. Either can give etching, which may or may not be real. Where DFT's layers of a compound film's own elements, or of Al or Zn, gather into islands, atoms also pass straight between those and the solids, which can speed etching as well as growth, though a step's values are a lone adatom's. Other atoms first have to leave theirs.", "simulation": "Our own mean-field rate equations, with 15 sites a nm² and nothing fitted to measurements, ran from the clean face for up to 100 cycles. Residues can go on building up for thousands, so even a growth that isn't marked as still changing may later fall, or stop. By-products never return, one with a metal, Si or B but no C or H leaves no faster than its vapour pressure in that functional allows (where it isn't also a reactant, and the calculated solids and 100 Pa of O2 can make it up; RPBE's is often many powers of ten above the others', and can give false etching), and the face keeps its structure. In a cycle, residues stay on top and block the face, and a solid that their chemical potentials favour is only noted. The precursor was also run by itself, on the steps that all its cycles on this face share, and once more with its metal's carbides, nitrides, oxides and phosphides free to grow and one atomic layer of the film within reach. Any carbon of its own can also become graphite, with no barrier, in a third such run, and in no other. In those three its own O, and its N except on a nitride, are crowded as its other fragments are. No other solid has a surface of its own, so the model can miss the growth of an oxide that ends a real window. The cycles ended sooner only where they repeated exactly, or were very slow to integrate. Any others are marked as still changing if their deposit varied by over 5% plus 0.005 atoms a nm² in the last 30, unless they swing. A swing's mean can depend on the time steps. Bare foreign adatoms that are under 1e-20 a site name no solid, unless the face also holds islands of them, or bare carbon chains.", "crowding": "A fragment's binding weakens as in DFT's layers of it, or of one with the same two or more atoms other than H, and steeply beyond the densest, which a small cell can make too sharp for a large ligand. Any other, and NH3, is raised by the layer's spreading pressure times its van der Waals footprint, and if it's volatile by at most its binding. Any attraction in DFT's layers is left out, unless single atoms gather into islands. A gas with a calculated vapour pressure counts as volatile above 1e-4 Pa, a sharp switch that can itself start or stop the growth. Only this cycle's own layers lend their curves, so another cycle on this face may crowd the same fragment differently. A molecule that may lie on top of the layer takes almost no room, so one that evaporates slowly can pile up past a layer. A metal complex's saddle is raised as its reactants are, and any other by the mean of its two sides. There are no hydrogen bonds between unlike species, so NH3 and H2O are hindered too much. In 5678 of our rev-vdW-DF2 calculations of a fragment or a saddle in a layer of another, made after this rule was chosen, the mean rise was 0.52 eV, and 0.80 eV by this rule, whose mean error was 0.50 eV (77% of the rises' mean size). 40% of those layers were of O, CO, Cl or F, and 75% on pure metals. A full layer can jam, since a step's products need their whole size in it, which can give a false lack of growth. Growth can be very sensitive to those sizes: making one residue 7% smaller cut one cycle's a hundredfold, and giving fragments that differ only in H their own sizes, in place of one, moved some onsets by over 200 K, in several functionals alike. The model also assumes that H crowds only H, that bare metal atoms crowd only each other, that a co-reactant's own O, N, halogen, Si, B, Al or Zn species crowd only each other (but for O beside a halide or oxide precursor), and that all the rest crowd each other. In DFT's layers those groups do crowd each other. The assumption stands in for a real layer's defects and for reactions on top of it, so the groups' amounts can add up to more than a real face holds. One further run has a single group. Where a layer was calculated in two cells, and its lone fragment binds more strongly in the wider one than in the narrower, that gain is left out, as is any smaller repulsion."}, "checks_against_measurements": ["This model missed our pass mark against published processes (70% of each outcome right, and temperatures within 50 K, better than guessing their median and 75% in order). So did an earlier version, whose cases guided its changes. It ran at its own doses, on flat faces, and is fitted to no case, but wasn't built blind to any. Growth counted, self-limited or not, at any temperature that the paper tried, unless one foreign solid stayed favoured. The figures are rev-vdW-DF2's. Its new cases are too few for a pass. Of 6 processes that grew the metal, it grew it in 3, but all of those are just old cases with one more dose. In 6 that grew an oxide or a nitride, it grew no metal, but nothing else either. For 7 precursors, its temperatures of decomposition were a mean 219 K from the published ones (42% of the absolute temperature; +162 K with its sign), or 120 K (23%; +40 K) if their carbon can become graphite, against 85 K for guessing their median. Many of the published ones are only upper bounds, and one is disputed. On the old cases, which are no test of the changes, it grew the metal in 19 of the 24 that did (RPBE in 4, and rev-vdW-DF2 in 2 if every adsorbate crowds every other), and wrongly in 3 of the 11 that didn't. It was off by 78 K (16%; +58 K) in 18 lowest reported temperatures of growth, against 47 K for guessing, and by 267 K (50%; +255 K) in 8 of decomposition, or 126 K (24%; +37 K) with graphite, against 86 K. Temperatures outside 50 to 650 °C count as those ends, and without graphite 9 of the 15 precursors didn't decompose below 650 °C. Most of the processes that grew the metal burn the ligands of Ru, Rh or Ir, and none confirms the model's growth from a chloride, or of a silicide or an aluminide.", "Against the tabulated enthalpies of 26 whole reactions of 12 precursors (halides, carbonyls and RuO₄), for each molecule of precursor, the mean absolute error was 1.57 eV (47% of the mean size) in rev-vdW-DF2, 1.59 (47%) in r²SCAN+rVV10, 1.94 (57%) in optB88-vdW and 1.76 (52%) in RPBE. Every one was too far uphill in every method, so the methods' spread doesn't show this error. VASP repeated three of them in all but RPBE, and was a further 0.05 to 0.36 eV uphill (2% to 13% of the error). In rev-vdW-DF2, 93 differences between them of over 0.3 eV (5.1 on average) were 15% off, and 95% had the right sign. So rev-vdW-DF2 missed our pass mark (0.5 eV and 15%). For 3 that burn two precursors' ligands, the mean absolute error was 5.53 eV (8.9% of the mean size) in rev-vdW-DF2, 4.46 (7.1%) in r²SCAN+rVV10, 5.67 (9.1%) in optB88-vdW and 4.88 (7.8%) in RPBE. So rev-vdW-DF2 missed our pass mark (the same).", "Against 15 barriers of small molecules on Ru, Rh, Ir and NiAl, derived from measurements (three are those of functionals that match molecular beams, one of them RPBE), the mean absolute error was 0.41 eV (46% of the mean size) in rev-vdW-DF2, 0.50 (55%) in r²SCAN+rVV10, 0.35 (39%) in optB88-vdW and 0.16 (18%) in RPBE. On average rev-vdW-DF2 put the 7 from the gas 0.56 eV (77%) too low, the 5 splittings on the surface 0.29 eV (31%) too low and the 3 recombinations 0.28 eV (22%) too high. In rev-vdW-DF2, 29 differences between them of over 0.2 eV (0.87 on average) were 58% off, and 86% had the right sign. So rev-vdW-DF2 missed our pass mark (0.2 eV and 25%, with differences under 50% off and 85% right in sign). RPBE met it. Trends between faces are barely tested. No measured case had a halogen, a precursor or a large ligand, or was on Mo or a silicide.", "Against 9 binding energies of H, O and small molecules on Ru, Rh and Ir, derived from measurements, the mean absolute error was 0.33 eV (29% of the mean size) in rev-vdW-DF2, 0.49 (43%) in r²SCAN+rVV10, 0.33 (29%) in optB88-vdW and 0.29 (25%) in RPBE. In rev-vdW-DF2, all of them were too strong. RPBE's error is mostly that of NH₃ and two alkanes, which it binds too weakly or not at all. In rev-vdW-DF2, 7 differences between them of over 0.2 eV (0.61 on average) were 25% off, and 100% had the right sign. So rev-vdW-DF2 missed our pass mark (0.2 eV and 25%, with differences under 50% off and 85% right in sign). Trends between faces are barely tested. No measured case had a halogen, a precursor or a large ligand, or was on Mo or a compound."], "this_network": {"fragments": 54, "steps": {"with a saddle": 75, "with no saddle on their lowest proposed path": 2, "with an estimated top": 4, "dropped, since a fragment of theirs falls apart by itself": 1}, "layers": 11}, "how_steps_are_given": "Each functional's list is the reaction energy and the barrier (electronic, in eV), and log10 of the rate constant per second at 200, 300 and 400 °C. All are for the bare face, and count from reactants that lie apart, so crowding changes them. A rate is the constant times each reactant's coverage, and a landing's is for one site at its dose's pressure. The bonds and the prefactor are rev-vdW-DF2's, and the prefactor goes with the electronic barrier at 300 °C. The lists of fastest steps rank only scissions, chosen transfers and desorption, and not additions or most other reverse steps, which may be faster.", "cycle": {"simulation": "rev-vdW-DF2's at 225 °C", "outcome": "unlimited growth", "its last cycle's balance for each Rh atom, to two figures, without traces but with side reactions, which an endless supply of gas can make huge": "1.1 [RhCl3]2(g) → Rh(s) + 1.2 RhCl3(g) + 1.5 Cl2(g)", "doubt": "For its gases to leave at 225 °C, the model's crowding has to weaken their binding: Cl2's by at least 2.6 eV and RhCl3's by at least 3.0 eV. On a real face they may stay, or react in another way.", "route": "One closed route along that cycle's net flows, for one unit of Rh. Others run beside it, so its net reaction needn't be the balance. On balance this route takes up no CH3CH(CH3)OH.", "net": {"reaction": "1/2 [RhCl3]2(g) → Rh(s) + 3/2 Cl2(g)", "electronic energy, and free energy at 200, 300 and 400 °C with each gas at 1 bar, in eV": {"rev-vdW-DF2": [0.88, 0.34, 0.24, 0.14], "r²SCAN+rVV10": [1.26, 0.71, 0.61, 0.51], "optB88-vdW": [1.01, 0.47, 0.37, 0.27], "RPBE": [1.12, 0.58, 0.48, 0.37]}, "agreement": "The functionals agree on the sign at 300 °C, where they differ by up to 0.37 eV, or 87% of its mean size.", "by_other_methods": {"about": "Enthalpy at 298 K, partly from measurement. The gases and the solid's free atoms are in each method, in Gaussians, with rev-vdW-DF2's vibrations. The atoms condense by their elements' measured enthalpies of sublimation (CRC Handbook, 2000), and a compound forms from its elements in rev-vdW-DF2. It has no spin–orbit coupling, whose lowering of a heavy atom would put deposition further downhill. No rate or simulation uses it. Against the tabulated enthalpies of 12 reductions of gaseous halides and oxides by H₂, the mean absolute error was 0.46 eV (20% of the mean size) in ωB97M-V, 0.55 (23%) in ωB97M(2) and 0.35 (15%) in CCSD(T). So ωB97M-V missed our pass mark (0.5 eV and 15%). On the 26 reactions by which the slabs' methods were checked, the mean absolute error was 0.72 eV (21% of the mean size) in ωB97M-V, 0.85 (25%) in ωB97M(2) and 0.32 (9.4%) in CCSD(T). On the 3 that burn ligands, the mean absolute error was 1.68 eV (2.7% of the mean size) in ωB97M-V, 1.68 (2.7%) in ωB97M(2) and 0.32 (2.1%) in CCSD(T) (on the 1 that gave a value). No scored case had Rh or Ir.", "enthalpy_at_25_°C_eV": {"CCSD(T)": 0.45, "ωB97M-V": 0.31, "ωB97M(2)": 0.72}}}, "doses": [{"dose": "RhCl3", "sum": "1/2 [RhCl3]2(g) → Rh(s) + 3/2 Cl2(g)", "steps": [{"step": "[RhCl3]2(g) → 2 RhCl3*", "times": "1/2", "rev-vdW-DF2": [-7.93, 0.0, 3.6, 3.5, 3.3], "r²SCAN+rVV10": [-8.68, 0.0, 3.6, 3.5, 3.4], "optB88-vdW": [-7.87, 0.0, 3.6, 3.5, 3.3], "RPBE": [-4.94, 0.0, 2.7, 0.6, -0.9]}, {"step": "RhCl3* → RhCl2* + Cl*, with no saddle by assumption", "note": "Many starts of RhCl3* fell apart as they relaxed on the learned potential PET-MAD, so the simulation lets it split and rejoin with no saddle, beside any path that has one. DFT didn't test that.", "reaction_energy_eV": {"rev-vdW-DF2": -0.32, "r²SCAN+rVV10": -0.42, "optB88-vdW": -0.25, "RPBE": -0.26}}, {"step": "RhCl2* → RhCl* + Cl*", "rev-vdW-DF2": [0.17, 0.32, 9.2, 9.8, 10.2], "r²SCAN+rVV10": [0.16, 0.32, 9.2, 9.8, 10.2], "optB88-vdW": [0.18, 0.31, 9.3, 9.9, 10.3], "RPBE": [0.17, 0.29, 9.5, 10.1, 10.5], "bonds_at_the_saddle": "Rh–Cl 3.07 Å", "log10_prefactor": 12.6}, {"step": "RhCl* → Rh* + Cl*", "rev-vdW-DF2": [-0.02, 0.23, 10.1, 10.5, 10.8], "r²SCAN+rVV10": [-0.03, 0.24, 10.0, 10.4, 10.8], "optB88-vdW": [0.03, 0.26, 9.7, 10.2, 10.6], "RPBE": [0.07, 0.32, 9.2, 9.7, 10.2], "bonds_at_the_saddle": "Rh–Cl 2.86 Å", "log10_prefactor": 12.5}, {"step": "2 Cl* → Cl2(g)", "times": "3/2", "note": "No minimum was found for Cl2*, whose pieces stand for it.", "rev-vdW-DF2": [4.38, 4.38, -30.0, -22.0, -16.4], "r²SCAN+rVV10": [5.01, 5.01, -36.7, -27.6, -21.2], "optB88-vdW": [4.31, 4.31, -29.2, -21.4, -15.9], "RPBE": [3.31, 3.31, -18.7, -12.7, -8.5], "log10_prefactor": 16.4}, {"step": "Rh* → Rh(s)", "reaction_energy_eV": {"rev-vdW-DF2": -1.55, "r²SCAN+rVV10": -1.62, "optB88-vdW": -1.47, "RPBE": -1.36}}]}]}, "competing_reactions": {"fastest_steps_of_each_reactant_and_ligand": {"RhCl3*": [{"step": "RhCl3* → RhCl2* + Cl*, with no saddle by assumption", "values": "as above"}, {"step": "RhCl3* → RhCl2* + Cl*", "rev-vdW-DF2": [-0.32, 0.36, 7.6, 8.3, 8.8], "r²SCAN+rVV10": [-0.42, 0.28, 8.5, 9.1, 9.4], "optB88-vdW": [-0.25, 0.37, 7.6, 8.2, 8.7], "RPBE": [-0.26, 0.42, 7.0, 7.8, 8.4], "bonds_at_the_saddle": "Rh–Cl 2.40 Å", "log10_prefactor": 11.5}, {"step": "RhCl3* + H* → RhCl2* + HCl*", "note": "Its top isn't a converged saddle, but is held where a learned potential's was.", "rev-vdW-DF2": [1.2, 1.29, -0.1, 2.4, 4.1], "r²SCAN+rVV10": [1.31, 1.43, -1.6, 1.1, 3.1], "optB88-vdW": [1.18, 1.23, 0.6, 2.9, 4.6], "RPBE": [1.02, 1.02, 3.2, 5.1, 6.5], "log10_prefactor": 13.7}, {"step": "RhCl3* → RhCl3(g)", "rev-vdW-DF2": [4.92, 4.92, -34.0, -25.0, -18.8], "r²SCAN+rVV10": [5.32, 5.32, -38.2, -28.5, -21.7], "optB88-vdW": [4.88, 4.88, -33.6, -24.7, -18.5], "RPBE": [3.1, 3.1, -14.5, -9.0, -5.1], "log10_prefactor": 18.2}], "CH3CH(CH3)OH*": [{"step": "CH3CH(CH3)OH* → CH3CH(CH3)OH(g)", "rev-vdW-DF2": [0.83, 0.83, 8.3, 9.7, 10.6], "r²SCAN+rVV10": [1.03, 1.03, 6.1, 7.9, 9.1], "optB88-vdW": [0.9, 0.9, 7.6, 9.1, 10.1], "RPBE": [-0.06, 0.0, 13.0, 13.1, 13.1], "log10_prefactor": 17.0}, {"step": "CH3CH(CH3)OH* → CH3CH(CH3)O* + H*", "rev-vdW-DF2": [-0.29, 0.79, 6.6, 7.7, 8.5], "r²SCAN+rVV10": [-0.42, 0.83, 6.2, 7.4, 8.2], "optB88-vdW": [-0.26, 0.84, 6.2, 7.3, 8.1], "RPBE": [0.01, 0.97, 4.8, 6.2, 7.2], "bonds_at_the_saddle": "O–H 1.54 Å", "log10_prefactor": 14.7}, {"step": "CH3CH(CH3)OH* → CH3CH(CH2)OH* + H*", "rev-vdW-DF2": [0.0, 0.68, 6.4, 7.4, 8.1], "r²SCAN+rVV10": [-0.11, 0.63, 6.9, 7.8, 8.5], "optB88-vdW": [0.08, 0.78, 5.2, 6.4, 7.3], "RPBE": [0.27, 0.92, 3.8, 5.2, 6.3], "bonds_at_the_saddle": "C–H 1.49 Å", "log10_prefactor": 13.3}]}, "the_precursor_alone": {"about": "One dose and purge of the precursor on the clean face at 400 °C, in rev-vdW-DF2's simulation.", "gases_given_off_less_taken_up_per_nm2": {"Cl2(g)": 120, "[RhCl3]2(g)": -34, "RhCl3(g)": -18, "Cl(g)": 0.0066}, "left_on_each_nm2": {"Cl*": 7.1}, "doubt": "For its gases to leave at 400 °C, the model's crowding has to weaken their binding: Cl2's by at least 2.1 eV. On a real face they may stay, or react in another way.", "one_of_its_routes": "[RhCl3]2(g) → 2 Rh(s) + 3 Cl2(g)", "steps": [{"step": "[RhCl3]2(g) → 2 RhCl3*", "values": "as above"}, {"step": "RhCl3* → RhCl2* + Cl*, with no saddle by assumption", "times": "2", "values": "as above"}, {"step": "RhCl2* → RhCl* + Cl*", "times": "2", "values": "as above"}, {"step": "RhCl* → Rh* + Cl*", "times": "2", "values": "as above"}, {"step": "2 Cl* → Cl2(g)", "times": "3", "values": "as above"}, {"step": "Rh* → Rh(s)", "times": "2", "values": "as above"}]}, "by_thermodynamics": {"about": "Each reactant's most favourable overall reaction by itself or with the film, whatever its rate, among the calculated solids and this network's gases, by rev-vdW-DF2's free energy at 300 °C.", "RhCl3": "none", "CH3CH(CH3)OH": {"reaction": "CH3CH(CH3)OH(g) → 1/2 C(s) + 1/2 CO2(g) + 2 CH4(g)", "electronic energy, and free energy at 200, 300 and 400 °C with each gas at 1 bar, in eV": {"rev-vdW-DF2": [-0.65, -1.7, -1.89, -2.07], "r²SCAN+rVV10": [-0.63, -1.68, -1.87, -2.05], "optB88-vdW": [-0.7, -1.75, -1.94, -2.12], "RPBE": [-0.94, -1.99, -2.18, -2.36]}, "agreement": "The functionals agree on the sign at 300 °C, where they differ by up to 0.31 eV, or 16% of its mean size."}}, "decomposition_in_the_gas": {"method": "Single points in Gaussian bases in our DFT code, on PBE0-D3(BJ) structures, for the single steps that a search with the learned potential OrbMol-v2 found likeliest. Saddles have transition-state theory's rates, and bonds that break without one a ceiling, from rejoining at every collision. The rates are for 10 Pa of the vapour in 100 Pa of N2, and are forward ones alone, so less is lost where the products rejoin. Surfaces, chains and routes of several steps aren't counted, and can be far faster. Against 5 measured rates of silanes' and aluminium alkyls' eliminations at high pressure, the rates were off by a mean factor of 18.1 in ωB97M-V, 19.8 in PBE0-D3(BJ) and 86.0 in r²SCAN-D4. As free-energy barriers, in ωB97M-V, 8 differences between them of over 0.2 eV (0.68 on average) were 29% off, and 100% had the right sign. So ωB97M-V missed our pass mark (tenfold, with differences under 50% off and 85% right in sign). No transition metal's rate was checked, nor the slowing at low pressure. These rates aren't in the simulation.", "RhCl3": {"fastest_at_400_°C": "RhCl3 → RhCl2 + Cl", "doubts": ["These are the rates of the route through single RhCl3 alone, and neither the vapour's rate nor a ceiling on it: at 300 °C it's mostly oligomers, which may decompose far faster by themselves.", "Some of these results are doubtful; see the notes after them."], "log10 of the calculated channels' forward rate per second at 200, 300 and 400 °C": {"ωB97M-V": [-12.2, -7.0, -3.5], "PBE0-D3(BJ)": [-12.3, -7.2, -3.6], "r²SCAN-D4": [-15.4, -9.7, -5.8], "ωB97M(2)": [-15.4, -9.7, -5.7], "CCSD(T)": [-13.5, -8.1, -4.4]}, "notes_on_the_results": {"doubts": ["The splitting of Rh2Cl6 isn't counted as decomposition. In ωB97M-V, under 0.1% of the formula units in 10 Pa are single RhCl3 at 100 °C, and 17.1% at 400 °C. The total lacks their reactions with each other, and the oligomers' own channels.", "The fastest channel, RhCl3 → RhCl2 + Cl, needs a change of spin, so its real rate may be lower by many powers of ten."]}}, "CH3CH(CH3)OH": {"fastest_at_400_°C": "CH3CH(CH3)OH → CH3CHCH2 + H2O", "log10 of the calculated channels' forward rate per second at 200, 300 and 400 °C": {"ωB97M-V": [-16.1, -10.9, -7.3], "PBE0-D3(BJ)": [-15.7, -10.5, -6.9], "r²SCAN-D4": [-14.0, -9.2, -5.6], "ωB97M(2)": [-16.6, -11.3, -7.6], "CCSD(T)": [-16.9, -11.6, -7.8]}}}}, "simulated_growth": {"about": "Simulated every 25 °C. Growth is the metal's atoms a nm² in the last cycle, and counts from 0.15. It's unlimited, as in chemical vapour deposition, if it's over 30 or if a dose of the precursor by itself still deposits over a quarter as much after 200 to 1,900 s of it, on the shared steps, which lack any traps or routes that this cycle's add. That deposit may then still be changing, by tenfold or more. What one reactant deposits otherwise is named at about that share, and etching is a net loss of the metal. Such rates assume an endless supply of gas. Self-limited growth needn't be saturated, since the cycle may clear the residues that stop a reactant by itself. A window is where growth is self-limited, the metal's share of the deposit is within 9 at.% of the film's, the precursor doesn't go on depositing with its residues, and no foreign solid is named. One is named only if it's favoured at the end of every dose (in unlimited growth, of the precursor's), among the elements and the incomplete set of compounds, nearly all binary, that were calculated. The face also has to hold over one atom a nm² of each of its foreign elements, even if only in whole ligands, so a solid may be favoured within a window too. Of several, the one that gains most for each of its atoms is named, though another may be more stable. All four functionals put every checked deposition from a halide, a carbonyl or RuO4 too far uphill, by about half of its enthalpy's mean size, so a lack of growth, or etching, may be false even where they agree.", "doubt": "In rev-vdW-DF2, if it is as volatile as RhI3, RhCl3's dose is over 10,000 times its vapour pressure at 50 to 575 °C, so it would probably just condense there. The model doesn't let it, so any growth there may be false.", "rev-vdW-DF2": {"outcomes": {"50 to 200 °C": "no growth of Rh", "225 to 425 °C": "unlimited growth", "450 to 650 °C": "unlimited growth, with solid C favoured"}, "°C": [100, 150, 200, 250, 300, 350, 400], "Rh in a cycle": [0, 0, 0.037, 0.49, 3.1, 11, 83], "Rh from the precursor alone": [0, 0, 0.014, 0.25, 1.9, 11, 83], "still_changing_in_the_last_cycle": "500 to 525 °C", "at_200_°C_where_the_cycles_give_no_growth": {"left_on_each_nm2": {"RhCl3*": 3.2, "Cl*": 0.17}, "most_limiting_step": "RhCl* → Rh* + Cl*, in the dose and purge of CH3CH(CH3)OH. Its barrier on the bare face is 0.23 eV. Made ten times faster both ways, it raises the growth a few cycles later from 0.037 to 0.076, the most of 5 tried that pile up no residue. Over the last 20 of 200 more cycles the mean growth is 0.076 with that haste, and 0.037 without. It makes a bare adatom, which real growth may not need."}}, "r²SCAN+rVV10": {"outcomes": {"50 to 250 °C": "no growth of Rh", "275 to 450 °C": "unlimited growth", "475 to 650 °C": "unlimited growth, with solid C favoured"}, "°C": [100, 150, 200, 250, 300, 350, 400], "Rh in a cycle": [0, 0, 0, 0.03, 0.68, 2.3, 4.5], "Rh from the precursor alone": [0, 0, 0, 0.013, 0.33, 1.6, 4.5], "still_changing_in_the_last_cycle": "525 to 550 °C", "at_250_°C_where_the_cycles_give_no_growth": {"left_on_each_nm2": {"RhCl3*": 3.0, "Cl*": 0.57}, "most_limiting_step": "RhCl* → Rh* + Cl*, in the dose and purge of CH3CH(CH3)OH. Its barrier on the bare face is 0.24 eV. Made ten times faster both ways, it raises the growth a few cycles later from 0.03 to 0.082, the most of 3 tried that pile up no residue. Over the last 20 of 200 more cycles the mean growth is 0.082 with that haste, and 0.03 without. It makes a bare adatom, which real growth may not need."}}, "optB88-vdW": {"outcomes": {"50 to 225 °C": "no growth of Rh", "250 to 400 °C": "unlimited growth", "425 to 650 °C": "unlimited growth, with solid C favoured"}, "°C": [100, 150, 200, 250, 300, 350, 400], "Rh in a cycle": [0, 0, 0.021, 0.35, 2.3, 8.2, 54], "Rh from the precursor alone": [0, 0, 0.0075, 0.18, 1.3, 8.2, 54], "still_changing_in_the_last_cycle": "525 °C", "at_225_°C_where_the_cycles_give_no_growth": {"left_on_each_nm2": {"RhCl3*": 3.0, "Cl*": 0.39}, "most_limiting_step": "RhCl* → Rh* + Cl*, in the dose and purge of CH3CH(CH3)OH. Its barrier on the bare face is 0.26 eV. Made ten times faster both ways, it raises the growth a few cycles later from 0.11 to 0.24, the most of 4 tried that pile up no residue. Over the last 20 of 200 more cycles the mean growth is 0.24 with that haste, and 0.11 without. It makes a bare adatom, which real growth may not need."}}, "RPBE": {"outcomes": {"50 to 125 °C": "no growth of Rh", "150 to 650 °C": "unlimited growth"}, "°C": [100, 150, 200, 250, 300, 350, 400], "Rh in a cycle": [0.0098, 0.83, 2.0, 5.4, 40, 230, 960], "Rh from the precursor alone": [0.0055, 0.41, 2.0, 5.4, 40, 230, 960], "at_125_°C_where_the_cycles_give_no_growth": {"left_on_each_nm2": {"Cl*": 2.7, "RhCl3*": 1.8}, "most_limiting_step": "2 Cl* → Cl2(g), in the dose and purge of RhCl3. Its barrier on the bare face is 3.31 eV. Made ten times faster both ways, it raises the growth a few cycles later from 0.14 to 0.34, the most of 4 tried that pile up no residue. Over the last 20 of 200 more cycles the mean growth is 0.34 with that haste, and 0.14 without."}}, "rev-vdW-DF2, if every adsorbate crowds every other": {"50 to 200 °C": "no growth of Rh", "225 to 475 °C": "unlimited growth", "500 to 650 °C": "unlimited growth, with solid C favoured"}, "rev-vdW-DF2, if a metal atom can join or leave the film with one halogen, as at a kink": {"50 to 200 °C": "no growth of Rh", "225 to 425 °C": "unlimited growth", "450 to 650 °C": "unlimited growth, with solid C favoured"}}, "one_simulated_cycle": {"about": "Cycle 3 of rev-vdW-DF2's simulation at 225 °C, on each nm². Only the largest amounts are given.", "doses": [{"dose": "RhCl3", "gases_given_off_less_taken_up": {"Cl2(g)": 0.25, "[RhCl3]2(g)": -0.18, "RhCl3(g)": 0.15}, "left_after_its_purge": {"RhCl3*": 3.1, "Cl*": 0.26}}, {"dose": "CH3CH(CH3)OH", "gases_given_off_less_taken_up": {"RhCl3(g)": 0.052}, "left_after_its_purge": {"RhCl3*": 3.0, "Cl*": 0.53}}]}, "simulated_window_up_to_400_°C": {"rev-vdW-DF2": "none", "r²SCAN+rVV10": "none", "optB88-vdW": "none", "RPBE": "none", "agreement": "No functional has one.", "rev-vdW-DF2, if every adsorbate crowds every other": "none", "rev-vdW-DF2, if a metal atom can join or leave the film with one halogen, as at a kink": "none"}}